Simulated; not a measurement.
{"formula": "Na2PaNpTe4", "space_group": "P2/m", "property": "band gap", "method": {"name": "HSE06, without phonons or spin–orbit coupling", "program": "dft", "known_error": "In our tests HSE06 left no gap in two magnets that are measured to have one of about 1 eV or more."}, "notes": ["The calculation keeps the crystal's symmetry, so it could miss a gap that needs orbitals or charges to order, or atoms to pair.", "The remaining notes are on the crystal's structure and ground state.", "Few compounds of Pa have been made, so a missing competing phase is likelier than usual.", "A partly filled 5f shell has several states in r²SCAN, and a calculation can end in one that is up to 0.1 eV per atom above the lowest, with another gap and another ranking of the magnetic orders. In our tests, r²SCAN's volumes for metals with moments on uranium, plutonium or americium ran from 6% too small to 15% too large.", "The ground state's moments on protactinium and neptunium are the spins alone, without the orbital moments that spin–orbit coupling brings. The real moments on protactinium and neptunium, and their order, may be quite different, and in many such metals they vanish.", "DFT can miss strong correlation in the 5f bands of protactinium and neptunium, so the real states at the Fermi level may be quite different.", "r²SCAN+rVV10 can give a metal moments that are too large, or that the real one lacks, and can choose the wrong order."], "caution": "Some of these results are doubtful; see the notes after them.", "values": {"band_gap_eV": 0.0}, "structure": {"cell": {"a": 7.737, "b": 4.39, "c": 7.941, "beta": 108.29}, "sites": [["Na", "1a", 0, 0, 0], ["Na", "1e", 0.5, 0.5, 0], ["Pa", "1f", 0, 0.5, 0.5], ["Np", "1g", 0.5, 0, 0.5], ["Te", "2m", 0.2466, 0, 0.7433], ["Te", "2n", 0.2489, 0.5, 0.2565]], "relaxed_in": "r²SCAN+rVV10", "starting_structure": "a calculated one from the Alexandria database"}, "ground_state": {"method": "r²SCAN+rVV10", "program": "dft", "energy_above_hull_meV_per_atom": 11, "band_gap_eV": 0.0, "band_gap_with_spin_orbit_eV": 0.0, "magnetic_order": "antiferromagnetic", "kind_of_order_is_decided_in_this_method": false}, "notes_on_the_results": {"notes": ["HSE06's state is the lower of two that were found with the d or f orbitals filled differently, by 9 meV per atom.", "The remaining notes are on the crystal's structure and ground state.", "The magnetic order is undecided, since the lowest states are too close to rank with confidence.", "Spin–orbit coupling takes the ground state's density of states at the Fermi level from 0.29 to 0.35 per eV per atom."]}, "run_times": {"this_property": ["HSE06 single point with band energies, 2 runs (16 atoms, 32 k-points, bands at 6 k-points, spin-polarised): 24 to 59 min each on 32 vCPUs (Intel Xeon).", "PBEsol+U single point, 3 runs (16 atoms, 6 k-points, spin-polarised): 29 to 93 s each on 4 vCPUs (Intel Xeon), summing to 2.8 min.", "PBEsol+U search for the lowest filling of the orbitals (16 atoms, 6 k-points, spin-polarised, light settings): 9.1 min on 4 vCPUs (Intel Xeon).", "Together these used 45 vCPU-hours."]}}